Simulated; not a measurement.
{"formula": "Fe4RuIr3", "space_group": "I4/mmm", "property": "orbital make-up of the electronic states", "method": {"name": "r²SCAN, with Löwdin's projections of the states", "program": "our DFT code", "known_error": "In our tests on 61 crystals, our DFT code and VASP agreed within 0.05 eV on a centre and 1 point on a share nine times in ten, but another choice of orbitals often changes a share by 10 to 60% of itself, and typically moves a centre by 0.1 eV, or by 0.3 for an early metal's d and 0.7 for a metal's p."}, "notes": ["Our DFT code projects the states on free atoms' orbitals, made orthogonal by Löwdin's method, and our own script averages over energy, so counts and shares are approximate.", "A shell's centre is the mean energy of the middle 80% of its filled states, over all its element's atoms, and its marks are the means around their 10% and 90% points. Its count includes its share of the bonds, so a formally empty shell has one too.", "Energies are from the Fermi level, and states are counted down to −12 eV. A shell may have gaps between its marks, so its centre is a mean and needn't be a level. Weight in a distant band can pull a mark far out, and the centre too.", "Densities of states are of both spins, and are converged to about 5%, except beside narrow peaks and in dips. Those at the Fermi level are averaged over about 0.1 eV, so beside a steep edge they take in its tail.", "The rest of the states lies in shells that aren't named, such as most elements' outer s, or in no orbital, as between the atoms. Most metals' empty p shells aren't projected on, so their neighbours' counts and shares take in part of that weight.", "These states are calculated without spin–orbit coupling, which would split Ir 5d.", "The remaining notes are on the crystal's structure and ground state.", "r²SCAN puts the magnetic metals Cr, Fe and Co too low in energy beside many of their compounds, so one that has been made can seem unstable, most of all where that element is among its competing phases.", "r²SCAN can give a metal moments that are too large, or that the real one lacks, and can choose the wrong order."], "caution": "The crystal's structure or ground state is in some doubt; see the notes after the results.", "structure": {"cell": {"a": 4.215, "c": 11.933}, "sites": [["Fe", "8g", 0, 0.5, 0.1236], ["Ru", "2a", 0, 0, 0], ["Ir", "2b", 0, 0, 0.5], ["Ir", "4e", 0, 0, 0.25]], "relaxed_in": "r²SCAN", "starting_structure": "a calculated one from the Alexandria database"}, "values": {"filled_shells": {"Fe 3d": {"electrons_per_atom": 6.4, "centre_eV": -3.55, "lower_mark_eV": -5.5, "upper_mark_eV": -1.1}, "Ru 4d": {"electrons_per_atom": 7.5, "centre_eV": -2.51, "lower_mark_eV": -5.3, "upper_mark_eV": -0.5}, "Ir 5d": {"electrons_per_atom": 8.1, "centre_eV": -3.26, "lower_mark_eV": -5.6, "upper_mark_eV": -0.9}}, "states_at_the_fermi_level_per_eV_per_atom": 0.3, "mean_states_per_eV_per_atom_in_ranges_from_the_fermi_level": {"−1.5 to 0 eV": 0.95, "−0.3 to 0 eV": 0.82, "0 to 0.3 eV": 0.21, "0 to 1.5 eV": 0.75}, "shares_at_the_fermi_level_percent": {"Ir 5d": 38, "Fe 3d": 31, "Ru 4d": 21, "the rest": 9}, "states_at_the_fermi_level_per_eV_per_atom_of_its_element": {"Fe 3d": 0.19, "Ru 4d": 0.51, "Ir 5d": 0.31}}, "ground_state": {"method": "r²SCAN", "program": "our DFT code", "energy_above_hull_meV_per_atom": 7, "magnetic_order": "antiferromagnetic"}, "notes_on_the_results": {"notes": ["Within 1.5 eV of the Fermi level the density of states, per eV and atom and averaged over about 0.1 eV, is highest (1.78) at +1.10 eV. Within 1.5 eV of the Fermi level it is lowest (0.12) at +0.50 eV.", "The remaining notes are on the crystal's structure and ground state.", "The crystal's relaxation moved far from the starting structure."]}, "run_times": {"this_property": ["Our DFT code, r²SCAN single point with density of states (16 atoms, 243 k-points, 1,536-point k-mesh for the density of states, spin-polarised): 29 s on 16 vCPUs (AMD EPYC)."]}}